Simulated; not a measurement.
{"property": "capture of carriers at a defect's level", "host": "silicon", "formula": "Si", "space_group": "Fd-3m", "defect": "Zn on a site of Si next to an interstitial Cr", "symbol": "Zn_Si–Cr_i", "level": "(0/-1)", "series": ["Capture at the levels of Zn_Si–Cr_i in silicon", "Capture at the (0/-1) level of Zn_Si in silicon, alone and with a neighbouring defect", "Capture at the (0/-1) level of Cr_i in silicon, alone and with a neighbouring defect"], "method": "Every value is calculated by DFT, and not measured, in our plane-wave PAW DFT code. Each is under its method's name: the screened hybrid HSE06; DD-r²SCAN, which is r²SCAN with a share of 1/ε∞ = 0.089 of unscreened exact exchange; the middle-range hybrid HISS; or plain r²SCAN, whose gap is too narrow. The cell has 216 sites, on r²SCAN's lattice, with a shifted 2×2×2 k-mesh and smooth cutoffs centred on 390 eV (HSE06 and HISS) and 480 eV (DD-r²SCAN and r²SCAN). Each charge's start came from a search of many sites, shapes and spins in r²SCAN and HSE06, on an earlier build. HSE06 relaxed those starts. To find two states that a downhill path joins, one charge's structure is then given the other charge and relaxed. Each method relaxed both states at those spins, and followed each along the line through the minima, with closed shells kept unpolarised. Lower electronic states were searched for at both minima's structures, and not at the other points. The points take a looser SCF tolerance than the default, which moved a test's energy by under 0.2 meV. Where the carrier leaves its orbital on the defect, the difference of the two curves is extended as a straight line. Levels have Kumagai and Oba's correction (Phys. Rev. B 89, 195205), and count from that method's own band edges. Cross-sections follow Alkauskas, Yan and Van de Walle (Phys. Rev. B 90, 075202), on each method's anharmonic curves. All take HSE06's electron–phonon coupling with the bands within 26 meV of the edge, uncorrected for the cell's charge, and a point charge's Sommerfeld factor at HSE06's harmonic mean mass. That analysis is by our own code. There is no spin–orbit coupling, dispersion term, vibrational entropy or narrowing of the gap by vibrations.", "lab_check": {"result": "This kind missed most of the marks that were set before it was compared with measurements. Only its levels passed. The figures are HSE06's, mostly for Si, Ge and GaN, and no gate oxide or silicon nitride was checked.", "levels": "Passed in HSE06 and DD-r²SCAN, and missed in the other two. 55 of 57 were found, and missed by 0.13 eV on average (10% of the gap), and by up to 0.67. DD-r²SCAN's missed by 0.13, HISS's by 0.18 and r²SCAN's by 0.28. Differences within a host missed by 0.14 eV, which is 90% of their mean size, though those over 0.2 eV had the right sign in 93% of pairs. The only three in oxides (Ga₂O₃ and ZnO) were all about 0.4 eV too shallow (34 to 71% of their depth). HSE06's gaps of GaN and AlN are 8% too narrow, and the other hybrids' 5 to 16% too wide. Oxides' gaps may be further off.", "relaxation_energies": "Missed. 20 were too large by 0.17 eV on average (53% of the measured mean), as an offset and not a factor, and the other hybrids' were larger still. In GaN about 0.07 eV of that comes from how the measured ones are defined. Changes within a host were good to 28%, and those over 0.1 eV had the right sign in 96% of pairs. Ten phonon energies were 37% too low, largely as they leave out the ions beyond the cell.", "light": "Missed. All 16 energies were too low, by 0.45 eV on average (17%; DD-r²SCAN's missed by 12% and HISS's by 11%) and by up to 1.3 in ZnO, though changes over 0.2 eV within a host all had the right sign. Ten widths in GaN were within 11% on average, but their order was unreliable.", "cross_sections": "Missed badly. 30 of 44 got a value. The 16 that release under three times their relaxation energy were off by a median factor of 10, and by up to 10⁵. The other 14 were off by a median factor of about 6,000, and by up to 10¹⁰ or more, nearly all too low, as were all 7 at attractive centres.", "barriers": "Missed. The cross-sections' own had a value for only 11, which missed by 0.02 eV on average, or as much as their size. Of the 16 classical barriers on the curves, 8 were under 0.1 eV, and the rest were 0.12 to 2.3 eV. So a high barrier or a small cross-section here doesn't show that the real capture is slow."}, "known_error": "A random sample, of 69 levels of 25 defects, was repeated in HSE06 in a cell about twice as large, at one k-point. In gaps over 2 eV the levels moved by 0.3% of the gap on average, the relaxation energies by 1.5% of their mean and the barriers by 5% of theirs. In narrower gaps those were 1.3%, 7% and 27%, the last mostly in a few cases. Cross-sections typically moved under twofold, but at worst by over 10⁵ (in Ge). By the later, fuller set of those repeats, about one in nine distances between the minima, and one in seven Huang–Rhys factors, moved by 10% or more. Searching 26 crossings in all coordinates changed their barriers by about 20% of their mean, and lowered 5 by over 0.1 eV. In a small cell, VASP's HSE06 repeated 172 sums of the two relaxation energies to 0.3% of their mean in the wider gaps, and to 0.5% in the narrower. In one more it ended in another electronic state, and was 55% higher. A barrier that rests on an extended curve is rough. Searching 61 defects again, with three times the random moves, found a lower state at 7 of their 183 stable charges (4%).", "definitions": "Q is the mass-weighted distance along the straight line from the higher charge's minimum (x = 0) to the lower's (x = 1). A charge's relaxation energy is its energy at the other's structure above its own minimum. Its phonon energy is from the cell's curvature along Q about that minimum, and its Huang–Rhys factor counts the phonons in its relaxation. A barrier on the curves is the least classical energy at which the two states meet, with the carrier at its band's edge. Tunnelling or a crossing off the line can make a real activation energy far lower, and a repulsive centre's field adds to it. Marcus's is (released − λ)²/4λ, for the mean relaxation energy λ, where the two are within twofold. A capture is inverted if it releases more than the final charge's relaxation energy. Light's energies are vertical ones, between the level and that band's edge. They're given where they lie in the gap and both charges keep the carrier on the defect, and don't show that it glows. A width is at half height, for a Gaussian. It takes one vibration along the line for all those in the cell, and so is narrower than they would give wherever soft and stiff ones both take part. A cross-section is for direct capture by many phonons alone, into one final structure, and is the coefficient over √(3kT/m), with the density-of-states mass. It leaves out capture through excited or hydrogen-like states, other vibrations, Auger capture and light, so a real one can be far larger. The carrier is taken to be in its band, though many oxides trap holes by themselves. A host's atom between the sites, with an empty site beside it, has sometimes just swung aside by about 1 Å, with its bonds whole. A small v is a vacancy.", "notes_with_values_in_HSE06_unless_they_name_another_method": ["Some of these results are doubtful; see the notes after them."], "band_gap_eV": {"HSE06": 1.14, "DD-r²SCAN": 1.15, "HISS": 1.42, "r²SCAN": 0.77}, "level_above_valence_band_eV": {"HSE06": 0.88, "DD-r²SCAN": 0.84, "HISS": 1.05, "r²SCAN": 0.66}, "distance_between_the_minima_u½Å": {"HSE06": 1.36, "DD-r²SCAN": 1.28, "HISS": 1.4, "r²SCAN": 1.17}, "longest_move_of_an_atom_Å": {"HSE06": 0.09, "DD-r²SCAN": 0.08, "HISS": 0.09, "r²SCAN": 0.07}, "states": [{"charge": 0, "net_spin_μB": 4, "structure_in_HSE06": "One Zn lies on a 4-fold site of Si, with 4 Si at 2.28 to 2.53 Å and 1 Cr at 2.45 Å. One Cr lies between the sites, with 1 Zn at 2.45 Å and 9 Si at 2.54 to 2.85 Å. Those two atoms are 2.45 Å apart.", "relaxation_energy_eV": {"HSE06": 0.09, "DD-r²SCAN": 0.08, "HISS": 0.1, "r²SCAN": 0.07}, "phonon_energy_meV": {"HSE06": 20, "DD-r²SCAN": 20, "HISS": 21, "r²SCAN": 20}, "Huang_Rhys_factor": {"HSE06": 4.4, "DD-r²SCAN": 4.0, "HISS": 4.7, "r²SCAN": 3.3}}, {"charge": -1, "net_spin_μB": 5, "structure_in_HSE06": "One Zn lies on a 4-fold site of Si, with 4 Si at 2.28 to 2.45 Å and 1 Cr at 2.48 Å. One Cr lies between the sites, with 1 Zn at 2.48 Å and 9 Si at 2.51 to 2.77 Å. Those two atoms are 2.48 Å apart.", "relaxation_energy_eV": {"HSE06": 0.09, "DD-r²SCAN": 0.08, "HISS": 0.1, "r²SCAN": 0.07}, "phonon_energy_meV": {"HSE06": 20, "DD-r²SCAN": 21, "HISS": 21, "r²SCAN": 21}, "Huang_Rhys_factor": {"HSE06": 4.4, "DD-r²SCAN": 3.9, "HISS": 4.7, "r²SCAN": 3.3}}], "electron_capture": {"reaction": "Zn_Si–Cr_i(0) + e⁻ → Zn_Si–Cr_i(-1)", "centre": "neutral", "energy_released_eV": {"HSE06": 0.26, "DD-r²SCAN": 0.3, "HISS": 0.38, "r²SCAN": 0.11}, "barrier_rests_on_an_extended_curve_in": "DD-r²SCAN", "barrier_on_the_curves_eV": {"HSE06": 0.09, "DD-r²SCAN": 0.19, "HISS": 0.24, "r²SCAN": 0.01}, "Marcus's_barrier_eV": {"HSE06": 0.08, "DD-r²SCAN": 0.15, "HISS": 0.2, "r²SCAN": 0.01}, "emitted_light_eV": {"HSE06": 0.17, "DD-r²SCAN": 0.22, "HISS": 0.28}, "its_width_at_0_K_eV": {"HSE06": 0.1, "DD-r²SCAN": 0.09, "HISS": 0.1}, "absorbed_light_that_frees_the_carrier_eV": {"HSE06": 0.35, "DD-r²SCAN": 0.38, "HISS": 0.47, "r²SCAN": 0.18}, "doubts_on_the_cross_section": "With the coupling at Zn_Si–Cr_i(-1) instead, HSE06 gives 7.5e-18 cm², though that coupling may be another orbital's.", "direct_multiphonon_cross_section_at_300_K_cm²": {"HSE06": 4.8e-16, "DD-r²SCAN": 7.8e-17, "HISS": 2.1e-17}, "its_range_among_the_hybrids_in_decades": 1.4, "in_HSE06": {"coupling_eV_per_u½Å": 0.022, "coupling_taken_at": "Zn_Si–Cr_i(0)", "Sommerfeld_factor_at_300_K": 1.0, "coefficient_at_300_K_cm³_per_s": 9.9e-09, "cross_section_cm²": {"150 K": 1.7e-16, "450 K": 7.9e-16}, "its_activation_energy_near_300_K_eV": 0.04}}, "hole_capture": {"reaction": "Zn_Si–Cr_i(-1) + h⁺ → Zn_Si–Cr_i(0)", "centre": "attractive", "energy_released_eV": {"HSE06": 0.88, "DD-r²SCAN": 0.84, "HISS": 1.05, "r²SCAN": 0.66}, "barrier_rests_on_an_extended_curve_in": "HSE06, DD-r²SCAN, HISS and r²SCAN", "barrier_on_the_curves_eV": {"HSE06": "1.8 to over 2.5, by where the extension begins", "DD-r²SCAN": "over 2.5", "HISS": "2.3 to over 2.5, by where the extension begins", "r²SCAN": 1.51}, "Marcus's_barrier_eV": {"HSE06": 1.79, "DD-r²SCAN": 1.79, "HISS": 2.29, "r²SCAN": 1.31}, "emitted_light_eV": {"HSE06": 0.79, "DD-r²SCAN": 0.76, "HISS": 0.95, "r²SCAN": 0.6}, "its_width_at_0_K_eV": {"DD-r²SCAN": 0.1, "r²SCAN": 0.08}, "absorbed_light_that_frees_the_carrier_eV": {"HSE06": 0.97, "DD-r²SCAN": 0.93, "HISS": 1.14, "r²SCAN": 0.73}, "doubts_on_the_cross_section": "An attractive centre often captures much faster through its hydrogen-like states.", "direct_multiphonon_cross_section_at_300_K_cm²": {"DD-r²SCAN": "under 1e-24", "r²SCAN": "under 1e-24"}, "in_HSE06": {"coupling_eV_per_u½Å": 0.0075, "coupling_taken_at": "Zn_Si–Cr_i(0)", "Sommerfeld_factor_at_300_K": 6.9}}, "agreement_between_methods": {"the_level_lies": {"in the gap's upper half": "HSE06, DD-r²SCAN, HISS and r²SCAN"}, "the_lower_barrier_on_the_curves_is": {"the electron's": "DD-r²SCAN and r²SCAN"}, "the_electron's_capture_is": {"inverted": "HSE06, DD-r²SCAN, HISS and r²SCAN"}, "the_hole's_capture_is": {"inverted": "HSE06, DD-r²SCAN, HISS and r²SCAN"}, "range_of_λ_among_the_hybrids_as_percent_of_its_mean": 19}, "atoms_in_HSE06": {"orbital_that_takes_the_carrier": "By Löwdin's projections at x = 0.5 and one k-point, which can make like atoms differ, it has 33% on Cr1 (mostly d), 14% on Si4 (mostly p) and 11% on Si3 (mostly p), and 8% on the half of the atoms that is furthest from the defect.", "bonds_and_near_distances_that_change_most_Å_from_0_to_-1": ["Si4–Zn1 2.529 → 2.446", "Si3–Zn1 2.523 → 2.446", "Si4–Cr1 2.609 → 2.682", "Si10–Cr1 2.847 → 2.774", "Si3–Cr1 2.612 → 2.683", "Si9–Cr1 2.817 → 2.773"], "columns": "atom | place at x = 0, in Å from the defect's middle | move to x = 1, in Å | moments at x = 0 and 1, in μB", "nearest_atoms": ["Cr1 | -0.69 -0.75 0.69 | -0.05 -0.03 0.05 | 3.47 3.71", "Zn1 | 0.69 0.75 -0.69 | 0.01 -0.09 -0.01 | -0.01 0.06", "Si1 | 2.04 1.99 -2.04 | -0.02 -0.02 0.02 | -0.01 0.00", "Si2 | -0.81 1.95 0.80 | 0.02 -0.04 -0.01 | 0.06 0.07", "Si3 | 1.92 -0.89 0.80 | 0.03 0.06 -0.01 | -0.01 0.07", "Si4 | -0.80 -0.89 -1.92 | 0.01 0.06 -0.03 | -0.01 0.07", "Si5 | -2.21 -2.29 -0.64 | 0.00 0.04 -0.02 | 0.08 0.11", "Si6 | 0.64 -2.29 2.21 | 0.02 0.04 0.00 | 0.08 0.11", "Si7 | -2.21 0.63 2.21 | 0.00 0.00 0.01 | 0.08 0.11", "Si8 | -0.79 -0.82 3.50 | 0.01 0.00 0.01 | 0.04 0.07", "Si9 | -3.50 -0.82 0.79 | -0.01 0.00 -0.01 | 0.04 0.07", "Si10 | -0.78 -3.59 0.78 | 0.00 0.05 0.00 | 0.05 0.07"]}, "curves_in_HSE06": {"columns": "x | Q in u½Å | the cell's energy in eV above its own minimum, of Zn_Si–Cr_i(0) | of Zn_Si–Cr_i(-1). Brackets mark a point that the curve leaves out, as one charge's electrons are changing their state there or before it, and a dash one that wasn't obtained.", "points": ["-5.44 | -7.37 | 2.581 | –", "-3.96 | -5.37 | 1.393 | (1.924)", "-2.59 | -3.51 | 0.599 | 1.082", "-1.25 | -1.70 | 0.141 | 0.439", "0.00 | 0.00 | 0.000 | 0.088", "0.25 | 0.34 | 0.006 | 0.050", "0.50 | 0.68 | 0.022 | 0.022", "0.75 | 1.02 | 0.050 | 0.006", "1.00 | 1.36 | (0.088) | 0.000", "2.26 | 3.06 | (0.268) | 0.142", "3.57 | 4.84 | – | 0.603", "4.91 | 6.66 | – | 1.397", "6.35 | 8.60 | – | 2.585"]}, "host_crystal": {"primitive_cell_Å": ["0.0000 2.7221 -2.7221", "-2.7221 -2.7221 0.0000", "0.0000 2.7221 2.7221"], "supercell_matrix": [[-3, -6, -3], [-3, 0, 3], [-3, 0, -3]], "nearest_image_Å": 16.3, "means_over_directions_in_HSE06": {"optical_permittivity": 11.22, "static_permittivity": 11.2}, "masses_of_one_band_and_valley_in_HSE06": {"electron": {"density_of_states": 0.32, "harmonic_mean": 0.26}, "hole": {"density_of_states": 0.57, "harmonic_mean": 0.22}}}, "notes_on_the_results": {"notes_with_values_in_HSE06_unless_they_name_another_method": ["In HSE06 and HISS the range of the hole's barrier includes an extension from a point at which two orbitals seem to mix, which tends to be too high.", "In HSE06 and HISS the carrier changes its orbital on the defect between the minima. The curves keep to one orbital, so barriers beyond that change are less sure."]}, "run_times": ["HSE06 relaxation and search for lower electronic states in our DFT code, 3 runs (217 atoms): 47 to 108 s each on one H100.", "HSE06 in our DFT code: both charges' relaxations, the points of both curves, and the searches for lower electronic states (217 atoms): 650 s on one H100.", "HSE06 relaxation of the perfect supercell, and band edges in the primitive cell, in our DFT code (216 atoms): 16 s on one H200.", "HSE06 electron–phonon couplings with the band edges in our DFT code (217 atoms): 491 s on one H100.", "DD-r²SCAN in our DFT code: both charges' relaxations, the points of both curves, and the searches for lower electronic states (217 atoms): 1,225 s on one H100.", "DD-r²SCAN relaxation of the perfect supercell, and band edges in the primitive cell, in our DFT code (216 atoms): 21 s on one H100.", "HISS in our DFT code: both charges' relaxations, the points of both curves, and the searches for lower electronic states (217 atoms): 868 s on one H100.", "HISS relaxation of the perfect supercell, and band edges in the primitive cell, in our DFT code (216 atoms): 29 s on one H200.", "r²SCAN in our DFT code: both charges' relaxations, the points of both curves, and the searches for lower electronic states (217 atoms): 5,298 s on 32 vCPUs (AMD EPYC 9755).", "r²SCAN relaxation of the perfect supercell, and band edges in the primitive cell, in our DFT code (216 atoms): 62 s on 32 vCPUs (AMD EPYC)."]}